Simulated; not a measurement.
{"formula": "Na8GeAs4", "space_group": "Fd-3m", "property": "point defect", "of": {"defect": "Na vacancy", "site": ["Na", "16c", 0, 0, 0]}, "method": {"name": "r²SCAN supercell at one k-point, searched from several starting structures in PBEsol, corrected for its size, and set against HSE06's band edges", "program": "VASP 6.6.1, with our DFT code for the band edges and the permittivity, and pydefect 0.10.1 for the correction", "known_error": "This sort of defect wasn't checked systematically, but donors' levels deeper than 0.1 eV were 0.4 eV from measured ones on average, and anion vacancies' 0.6 eV, and localised holes were up to 0.8 eV too deep; formation energies were 0.5 eV off for Schottky and Frenkel pairs, nearly all in halides, and a like calculation of neutral oxygen vacancies was 0.8 eV off."}, "caution": "Some of these results are doubtful; see the notes after them.", "values": {"host_band_gap_eV": 0.71, "stable_charges": [3, 0, -1], "further_charges_may_be_stable": true, "transition_levels": [{"charges": "+3/0", "above_valence_band_eV": 0.09, "below_conduction_band_eV": 0.61}, {"charges": "0/-1", "above_valence_band_eV": 0.38, "below_conduction_band_eV": 0.32, "kind": "hole localised at the defect"}], "formation_energy_with_fermi_level_at_valence_band_top_eV": {"+3": 0.58, "+1": 0.87, "0": 0.86, "-1": 1.24}, "formation_energy_with_fermi_level_in_mid_gap_eV": 0.86, "growth_for_these_energies": {"favours_the_defect": "most", "chemical_potentials_from_elements_at_0_K_eV": {"Na": -0.68}, "in_equilibrium_with": ["solid Na₅GeAs₃ from the Materials Project", "solid NaAs from the Materials Project"]}, "opposite_growth": {"chemical_potentials_from_elements_at_0_K_eV": {"Na": -0.43}, "in_equilibrium_with": ["elemental Ge", "solid Na₃As from the Materials Project"], "adds_to_formation_energy_eV": 0.25}, "unpaired_electrons": {"+3": 0, "0": 1, "-1": 0}, "capture_of_a_carrier": {"charge_before": 0, "captures": "electron", "zero_phonon_line_eV": 0.32, "relaxation_energy_eV": 0.23, "mean_phonon_energy_meV": 21, "huang_rhys_factor": 11.0, "classical_barrier_to_nonradiative_capture_eV": 0.01, "emission_peak_if_radiative_eV": null, "emission_width_at_300_K_eV": null}}, "structure": {"origin_choice": 2, "cell": {"a": 13.732}, "sites": [["Na", "16c", 0, 0, 0], ["Na", "48f", 0.3986, 0.125, 0.125], ["Ge", "8a", 0.125, 0.125, 0.125], ["As", "32e", 0.2304, 0.2304, 0.2304]], "relaxed_in": "r²SCAN", "starting_structure": "a guess, made by putting other elements into another crystal's structure, and relaxing or resizing it with learned potentials"}, "ground_state": {"method": "r²SCAN", "program": "our DFT code", "energy_above_hull_meV_per_atom": 0, "magnetic_order": "none"}, "notes_on_the_results": {"notes": ["Charges from +3 to −1 were calculated, in a supercell of 52 atoms whose images lie 9.7 Å apart. There, at one mean-value k-point, away from Γ, VASP relaxed 17 defect structures with PBEsol, and then, with r²SCAN, the best at each charge that the defect held. A relaxation stops, often at its first step in the second functional, once it is predicted to gain under 4 meV more in the first or 8 meV in the second, and that gain is counted. One that runs out of steps may have up to 50 meV left. The size correction (after Kumagai and Oba) uses a static permittivity of 10.3, from our DFT code's perturbation theory with r²SCAN. That functional gives this crystal a direct gap of only 0.44 eV, so the permittivity is a rough one, from a coarse k-mesh that avoids the points of high symmetry. Of two sites it is on the one that is lowest at a charge of −1, by 0.40 eV in PBEsol. Its other charges were started only there, and on another site its levels may differ.", "Aligned by the mean electrostatic potential, HSE06's valence-band top lies 0.22 eV below r²SCAN's, and its conduction-band bottom 0.08 eV above r²SCAN's, whose gap is 0.40 eV with the supercell's settings. Unless it is said below, a deep level stays put while those edges move, so its depth changes by that edge's shift.", "The level (+3/0) takes more than one electron at once (negative U), and there the charge +2 lies at most 0.18 eV higher (as 0 with free holes) and +1 lies 0.11 eV higher. At the level (0/−1) the hole is localised on a pair of As that were 4.00 Å apart. Its energy is taken from the orbital that it empties, in the distorted cell with that orbital filled, since r²SCAN would spread it out, and moves with the valence-band top from r²SCAN to HSE06.", "At a charge of −1, its 2 nearest Ge (at first 2.97 Å away) move about 0.1 Å inwards, its 6 nearest Na (at first 3.17 Å away) move about 0.2 Å inwards, and its 6 nearest As (at first 3.19 Å away) move about 0.05 Å outwards. At a charge of +3, its 2 nearest Ge (at first 2.97 Å away) move about 0.4 Å inwards, its 6 nearest Na (at first 3.17 Å away) move by up to 0.2 Å outwards and 0.2 Å inwards, and its 6 nearest As (at first 3.19 Å away) move by up to 0.3 Å outwards, and 4 atoms have between them formed 2 As–As bonds of 2.65 Å. At a charge of 0 the defect has the localised hole. It is shared by two As, which close from 4.00 to 3.79 Å and hold 38% and 27% of its orbital.", "At a charge of +1 it or the atoms near it can rearrange, but the best such structure that was found misses being stable by 0.11 eV where it comes nearest: its 2 nearest Ge (at first 2.97 Å away) move by 0.1 to 0.4 Å inwards, its 6 nearest Na (at first 3.17 Å away) move by up to 0.3 Å inwards, and its 6 nearest As (at first 3.19 Å away) move by up to 0.3 Å outwards, and two As have formed a bond of 2.68 Å.", "At a charge of 0 the defect can capture an electron from the conduction-band bottom, which frees 0.32 eV. The atoms then move, by 2.3 amu^½ Å in mass-weighted distance, and give 0.23 eV to phonons, so the emission peaks at 0.09 eV. Of that relaxation, 0.07 eV is the correction for the cell's size, mostly for the ions' polarisation beyond it. The motion and its forces are only those within the cell. By the forces that set off that motion, the phonons' mean energy is 21 meV, and so the Huang–Rhys factor is 11. That makes the band 0.16 eV wide at half its height in the cold, and 0.26 eV at 300 K. The two states' parabolas cross 0.01 eV up, which is the classical barrier to capture without light. Any error in HSE06's gap passes into these energies. Stiff modes rule the phonons' mean energy, so the Huang–Rhys factor is a lower bound. By these energies so much of what the capture frees goes to phonons that it would hardly give light, so its peak and width are only for information. In our tests in GaN, this method's emission peaks were 0.15 to 0.9 eV too low.", "That near the valence-band top, and at so high a charge, (+3/0) may not lie in the gap at all, given the error of the correction for the cell's size.", "These further numbers aren't settled. A state at a charge of +2 isn't counted, since this method can't put a further, loosely held hole on the same footing as the trapped first one. If it is counted, then by r²SCAN's own states, at +3, +2, +1, 0 and −1, without the trapped one, (+3/+2) lies 0.10 eV above the valence-band top, and (+2/−1) lies 0.19 eV above the valence-band top.", "The charge +2 came out stable among r²SCAN's own states, so the level that skips it may be false.", "The remaining notes are on the crystal's structure and ground state.", "In r²SCAN, a gap as narrow as this crystal's is often half the real one, or less."]}, "run_times": {"this_property": ["Our DFT code, r²SCAN single point (26 atoms, 16 k-points): 12 s on 4 vCPUs (Intel Xeon).", "Our DFT code, HSE06 single point with band energies (26 atoms, 3×3×3 k-mesh, bands at 1 k-point): 44 s on 32 vCPUs (AMD EPYC).", "Our DFT code, r²SCAN single point with band energies (26 atoms, 3×3×3 k-mesh, bands at 4 k-points): 25 s on 4 vCPUs (Intel Xeon).", "Our DFT code, r²SCAN DFPT permittivity and Born charges with their ground state (26 atoms, 16 k-points): 5.1 min on 16 vCPUs (AMD EPYC).", "Our DFT code, r²SCAN DFPT Γ-point phonons with their ground state (26 atoms, 16 k-points): 27 min on 16 vCPUs (Intel Xeon).", "pydefect, finite-size charge corrections, 23 runs: 1 to 5 s each on 4 vCPUs (AMD EPYC), summing to 56 s.", "Its runs, timed or not, include those on the perfect crystal, and any on an element, but not those behind its hull of competing phases."]}}